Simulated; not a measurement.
{"formula": "GaAl7N8", "space_group": "Cm", "property": "point defect", "of": {"defect": "N on Al's site", "site": ["Al", "4b", 0.2511, 0.2502, 0.5007]}, "method": {"name": "r²SCAN supercell at one k-point, searched from several starting structures in PBEsol, corrected for its size, and set against HSE06's band edges, with the energies of the states that are stable or nearly so from a larger supercell of 128 atoms", "program": "VASP 6.6.1, with our DFT code for the band edges and the permittivity, and pydefect 0.10.1 for the correction", "known_error": "This sort of defect wasn't checked systematically, but donors' levels deeper than 0.1 eV were 0.4 eV from measured ones on average, and anion vacancies' 0.6 eV; formation energies were 0.5 eV off for Schottky and Frenkel pairs, nearly all in halides, and a like calculation of neutral oxygen vacancies was 0.8 eV off; those tests had no larger supercell."}, "notes": ["N₂ is taken as no richer than at 1000 K and 1 bar, and all else is at 0 K.", "The remaining notes are on the crystal's structure and ground state.", "The gap in r²SCAN is typically 20 to 30% too narrow, by our tests."], "caution": "Some of these results are doubtful; see the notes after them.", "values": {"host_band_gap_eV": 5.23, "stable_charges": [2, 1, 0, -1, -3], "further_charges_may_be_stable": true, "transition_levels": [{"charges": "+2/+1", "above_valence_band_eV": 1.08, "below_conduction_band_eV": 4.15}, {"charges": "+1/0", "above_valence_band_eV": 2.38, "below_conduction_band_eV": 2.85}, {"charges": "0/-1", "above_valence_band_eV": 2.77, "below_conduction_band_eV": 2.46}, {"charges": "-1/-3", "above_valence_band_eV": 3.93, "below_conduction_band_eV": 1.3}], "formation_energy_with_fermi_level_at_valence_band_top_eV": {"+2": 5.76, "+1": 6.83, "0": 9.22, "-1": 11.98, "-2": 15.93, "-3": 19.84, "-4": 25.1}, "formation_energy_with_fermi_level_in_mid_gap_eV": 9.22, "growth_for_these_energies": {"favours_the_defect": "most", "chemical_potentials_from_elements_at_0_K_eV": {"N": -1.03, "Al": -2.23}, "in_equilibrium_with": ["N₂ gas at 1000 K and 1 bar", "solid GaN from the Materials Project"]}, "opposite_growth": {"chemical_potentials_from_elements_at_0_K_eV": {"N": -1.31, "Al": -1.96}, "in_equilibrium_with": ["elemental Ga", "solid AlN from the Materials Project"], "adds_to_formation_energy_eV": 0.55}, "unpaired_electrons": {"+2": 0, "+1": 1, "0": 0, "-1": 1, "-3": 1}, "capture_of_a_carrier": {"charge_before": -1, "captures": "hole", "zero_phonon_line_eV": 2.77, "relaxation_energy_eV": 0.97, "mean_phonon_energy_meV": 64, "huang_rhys_factor": null, "classical_barrier_to_nonradiative_capture_eV": 0.82, "emission_peak_if_radiative_eV": 1.79, "emission_width_at_300_K_eV": 0.64}}, "structure": {"cell": {"a": 10.018, "b": 6.231, "c": 7.364, "beta": 132.88}, "sites": [["Ga", "2a", 0, 0, 0], ["Al", "2a", 0.0854, 0, 0.6667], ["Al", "2a", 0.5012, 0, 0.0005], ["Al", "2a", 0.5827, 0, 0.666], ["Al", "4b", 0.2511, 0.2502, 0.5007], ["Al", "4b", 0.3348, 0.2494, 0.1681], ["N", "2a", 0.3109, 0, 0.0007], ["N", "2a", 0.3929, 0, 0.6667], ["N", "2a", 0.8053, 0, 1], ["N", "2a", 0.8928, 0, 0.6602], ["N", "4b", 0.0613, 0.2506, 0.5007], ["N", "4b", 0.1471, 0.2547, 0.1709]], "relaxed_in": "r²SCAN", "starting_structure": "an ordered model of a disordered alloy, made by putting other elements into a structure from the Materials Project or the Crystallography Open Database and relaxing it with the learned potential PET-OMat"}, "ground_state": {"method": "r²SCAN", "program": "our DFT code", "energy_above_hull_meV_per_atom": 3, "magnetic_order": "none"}, "notes_on_the_results": {"notes": ["Charges from +2 to −4 were calculated, in a supercell of 64 atoms whose images lie 9.6 Å apart. There, at one mean-value k-point, away from Γ, VASP relaxed 111 defect structures with PBEsol, and then, with r²SCAN, the best at each charge that the defect held. A relaxation stops, often at its first step in the second functional, once it is predicted to gain under 4 meV more in the first or 8 meV in the second, and that gain is counted. One that runs out of steps may have up to 50 meV left. The size correction (after Kumagai and Oba) uses a static permittivity of 7.9 to 9.2 by axis. Each of three sites of Al had its own search through the charges. The numbers here are for the site Al4, on which the defect costs least in r²SCAN, to within 0.05 eV, at a charge of 0. Of the five sites that Al has, only three were calculated.", "Aligned by the mean electrostatic potential, HSE06's valence-band top lies 0.65 eV below r²SCAN's, and its conduction-band bottom 0.09 eV above r²SCAN's, whose gap is 4.49 eV with the supercell's settings. Unless it is said below, a deep level stays put while those edges move, so its depth changes by that edge's shift.", "With r²SCAN, VASP also relaxed the states that are stable or nearly so in a larger supercell, of 128 atoms whose images lie 11.8 Å apart, and corrected them likewise. That changed their energies by +0.11 eV at +2, +0.05 eV at +1, +0.08 eV at 0, +0.20 eV at −1, +0.19 eV at −2, +0.27 eV at −3 and +0.43 eV at −4. The results include those changes, while the structures, the relaxation that follows a capture and any other state's energy are the first cell's. Counting from the valence-band top, the first cell alone gave (+2/+1) at 1.13 eV; (+1/0) at 2.36 eV; (0/−1) at 2.65 eV; (−1/−3) at 3.89 eV; (−3/−4) at 5.10 eV. A still larger cell might move (0/−1) by up to as much again, either way.", "The level (−1/−3) takes more than one electron at once, but there the charge −2 lies 0.01 eV higher, so near that a negative U isn't shown.", "At a charge of +2, it has 4 N at 1.54 to 1.58 Å, where Al had 4 N at 1.89 Å. At a charge of +1, with one unpaired electron and 77% of the atoms' spin on two N, it has 3 N at 1.49 Å, where Al had 4 N at 1.89 Å, and lies 0.3 Å off the site. At a charge of 0, it has 3 N at 1.54 Å, where Al had 4 N at 1.89 Å, and lies 1.0 Å off the site. At a charge of −1, with one unpaired electron and 68% of the atoms' spin on one N, it has 2 N at 1.47 Å, where Al had 4 N at 1.89 Å, and lies 0.9 Å off the site. At a charge of −3, with one unpaired electron and 65% of the atoms' spin on one N, it has 1 N at 1.44 Å, where Al had 4 N at 1.89 Å, and lies 1.4 Å off the site.", "These energies put the crystal 3 meV per atom above its competing phases of other formulas, which is within the functional's error, so it is taken as level with them, which narrows the chemical potentials' range or fixes them.", "At a charge of −1 the defect can capture a hole from the valence-band top, which frees 2.77 eV. The atoms then move, by 4.7 amu^½ Å in mass-weighted distance, and give 0.97 eV to phonons, so the emission peaks at 1.79 eV. Of that relaxation, 0.22 eV is the correction for the cell's size, mostly for the ions' polarisation beyond it. The motion and its forces are only those within the cell. By the forces that set off that motion, the phonons' mean energy is 64 meV, and so the Huang–Rhys factor is 15. That makes the band 0.59 eV wide at half its height in the cold, and 0.64 eV at 300 K. The two states' parabolas cross 0.82 eV up, which is the classical barrier to capture without light. Any error in HSE06's gap passes into these energies. Stiff modes rule the phonons' mean energy, and far softer ones the atoms' motion, so that Huang–Rhys factor can't be trusted. In our tests in GaN, this method's emission peaks were 0.15 to 0.9 eV too low.", "The levels on the other sites are only for information, and are from r²SCAN's energies in the first supercell, counted from HSE06's valence-band top. On Al5 it costs as much in mid-gap, and has (+2/+1) at 1.07 eV; (+1/0) at 2.32 eV; (0/−1) at 2.72 eV; (−1/−3) at 3.79 eV; (−3/−4) at 5.01 eV. On Al1 it costs 0.13 eV more in mid-gap, and has (+2/+1) at 1.15 eV; (+1/0) at 2.26 eV; (0/−1) at 2.71 eV; (−1/−3) at 3.76 eV; (−3/−4) at 5.10 eV.", "The size correction reaches 4.4 eV in the first supercell, so the energy at a charge of −3 and −4 is less sure. Only the nearest neighbours are listed, so longer bonds may be left out. An element's sites are numbered in the order in which the structure lists them. HSE06 often makes so wide a gap too narrow, by a few tenths of an eV or, in the widest, by over 2 eV, so levels may lie further from one edge or both than is given, and one just inside the true gap may be missed. The edges' error also passes into the formation energies of charged states, and of those with a shallow or localised carrier."]}, "run_times": {"this_property": ["Our DFT code, r²SCAN single point (16 atoms, 63 k-points): 11 s on 4 vCPUs (Intel Xeon Platinum 8259CL).", "Our DFT code, HSE06 single point (16 atoms, 32 k-points): 27 s on 16 vCPUs (Intel Xeon).", "Our DFT code, r²SCAN single point with band energies (16 atoms, 108 k-points, bands at 4 k-points): 22 s on 4 vCPUs (Intel Xeon Platinum 8259CL).", "Our DFT code, r²SCAN DFPT Γ-point phonons, permittivity and Born charges with their ground state (16 atoms, 63 k-points, 63-point k-mesh for the density and further k-points of its own for the field's response): 81 s on 4 vCPUs (Intel Xeon 6975P-C).", "pydefect, finite-size charge corrections, 111 runs: 1 to 5 s each on 4 vCPUs, summing to 3.7 min.", "Its runs, timed or not, include those on the perfect crystal, and any on an element, but not those behind its hull of competing phases."]}}